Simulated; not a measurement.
{"formula": "CuGa3As2Te2", "space_group": "P-4m2", "property": "point defect", "of": {"defect": "Ga vacancy", "site": ["Ga", "1d", 0, 0, 0.5]}, "method": {"name": "r²SCAN+rVV10 supercell at one k-point, searched from several starting structures in PBEsol, corrected for its size, and set against HSE06's band edges", "program": "VASP 6.6.1, with our DFT code for the band edges and the permittivity, and pydefect 0.10.1 for the correction", "known_error": "This sort of defect wasn't checked systematically, but donors' levels deeper than 0.1 eV were 0.4 eV from measured ones on average, and anion vacancies' 0.6 eV; formation energies were 0.5 eV off for Schottky and Frenkel pairs, nearly all in halides, and a like calculation of neutral oxygen vacancies was 0.8 eV off."}, "notes": ["Charges from +1 to −3 were calculated, in a supercell of 64 atoms whose images lie 11.6 Å apart. There, at one mean-value k-point, away from Γ, VASP relaxed ten defect structures with PBEsol, and then, with r²SCAN+rVV10, the best at each charge that the defect held. A relaxation stops, often at its first step in the second functional, once it is predicted to gain under 4 meV more in the first or 8 meV in the second, and that gain is counted. One that runs out of steps may have up to 50 meV left. The size correction (after Kumagai and Oba) uses a static permittivity of 12.3 to 12.5 by axis, from our DFT code's perturbation theory with r²SCAN. That functional gives this crystal a direct gap of only 0.42 eV, so the permittivity is a rough one, from a coarse k-mesh that avoids the points of high symmetry. Of two sites it is on the one that is lowest at a charge of −3, by 0.03 eV in PBEsol. Its other charges were started only there, and on another site its levels may differ.", "At a charge of −1 or above, the vacancy's holes can bond the anions around it in many ways. So further starting structures brought those anions together, or moved one towards the empty site. The most promising new structures, if any, were also relaxed in r²SCAN+rVV10, and count where it finds them clearly lower. A still lower one isn't ruled out.", "The remaining notes are on the crystal's structure and ground state.", "r²SCAN+rVV10 puts Cu's and Ag's filled d levels too high, so such a compound's gap is typically 0.6 to 1.1 eV too narrow, and can close.", "With spin–orbit coupling a gap in r²SCAN+rVV10 is usually too narrow, so it needn't be nearer the real one than the gap without."], "caution": "Some of these results are doubtful; see the notes after them.", "structure": {"cell": {"a": 4.098, "c": 11.733}, "sites": [["Cu", "1a", 0, 0, 0], ["Ga", "1d", 0, 0, 0.5], ["Ga", "2f", 0.5, 0.5, 0.2653], ["As", "2g", 0, 0.5, 0.3822], ["Te", "2g", 0, 0.5, 0.8742]], "relaxed_in": "r²SCAN+rVV10", "starting_structure": "a calculated one, made by putting other elements into a structure from the Materials Project or the Crystallography Open Database and relaxing it with the learned potential PET-OMat"}, "values": {"host_band_gap_eV": 0.93, "stable_charges": [-2, -3], "further_charges_may_be_stable": true, "transition_levels": [{"charges": "-2/-3", "above_valence_band_eV": null, "below_conduction_band_eV": null}], "formation_energy_with_fermi_level_at_valence_band_top_eV": {"-2": null, "-3": 2.86}, "formation_energy_with_fermi_level_in_mid_gap_eV": 1.46, "growth_for_these_energies": {"favours_the_defect": "most", "chemical_potentials_from_elements_at_0_K_eV": {"Ga": -0.88}, "in_equilibrium_with": ["the phases into which the crystal would decompose, in its place", "elemental As", "solid GaAs from the Materials Project"]}, "opposite_growth": {"chemical_potentials_from_elements_at_0_K_eV": {"Ga": -0.4}, "in_equilibrium_with": ["the phases into which the crystal would decompose, in its place", "solid CuGaTe₂ from the Materials Project", "solid Cu₃Ga from the Materials Project", "solid GaTe from the Materials Project"], "adds_to_formation_energy_eV": 0.48}}, "ground_state": {"method": "r²SCAN+rVV10", "program": "our DFT code", "energy_above_hull_meV_per_atom": 16, "magnetic_order": "none"}, "notes_on_the_results": {"notes": ["Aligned by the mean electrostatic potential, HSE06's valence-band top lies 0.34 eV below r²SCAN+rVV10's, and its conduction-band bottom 0.20 eV above r²SCAN+rVV10's, whose gap is 0.40 eV with the supercell's settings. These values leave out spin–orbit coupling, which narrows the ground state's gap by 0.12 eV. Unless it is said below, a deep level stays put while those edges move, so its depth changes by that edge's shift.", "The level (−2/−3) isn't settled: at a charge of −2, no state was found that holds its hole, but with a calculated band mass of 0.4 free-electron masses that would be bound too tightly for a hydrogen-like model. It isn't known whether the defect can turn positive.", "At a charge of −3, its 4 nearest As (at first 2.47 Å away) move about 0.25 Å inwards.", "These energies put the crystal 16 meV per atom above its competing phases of other formulas, which is within the functional's error, so it is taken as level with them, which narrows the chemical potentials' range or fixes them.", "These further numbers aren't settled. With a calculated band mass of 0.4 free-electron masses, a hydrogen-like model would bind the hole at a charge of −2 by roughly 0.31 eV, though it doesn't hold for so tight an orbit.", "With the Fermi level at the conduction-band bottom, Cu on Ga's site and a distant vacancy of Cu together cost 1.3 eV less, so there this vacancy may turn into such a pair. Whether a charge more positive than −2 is stable isn't known, since that turns on an energy that this method can't give.", "These numbers aren't settled, and are only for information. With the Fermi level at the valence-band top, the formation energy came out at 2.44 eV or less at a charge of 0, 2.47 eV or less at −1 and 2.61 eV or less at −2. A bound isn't a run's energy, but that of the next charge with a weakly bound carrier added."]}, "run_times": {"this_property": ["Our DFT code, r²SCAN single point, 2 runs (8 atoms): 11 s (50 k-points) and 14 s (196 k-points) on 4 vCPUs (AMD EPYC).", "Our DFT code, r²SCAN single point with band energies, 3 runs (8 atoms): from 11 s (147 k-points, bands at 4 k-points) to 30 s (128 k-points, bands at 85 k-points) on 4 vCPUs (AMD EPYC), summing to 54 s.", "Our DFT code, HSE06 single point with band energies (8 atoms, 147 k-points, bands at 3 k-points): 2.0 min on 16 vCPUs (AMD EPYC).", "Our DFT code, HSE06 single point (8 atoms, 147 k-points): 60 s on 16 vCPUs (AMD EPYC).", "Our DFT code, r²SCAN DFPT permittivity and Born charges with their ground state (8 atoms, 50 k-points): 6.3 min on 4 vCPUs (AMD EPYC).", "Our DFT code, r²SCAN DFPT Γ-point phonons with their ground state (8 atoms, 50 k-points): 22 min on 4 vCPUs (AMD EPYC).", "pydefect, finite-size charge corrections, 11 runs: 2 to 3 s each on 4 vCPUs (AMD EPYC), summing to 24 s.", "Its runs, timed or not, include those on the perfect crystal, and any on an element, but not those behind its hull of competing phases."]}}